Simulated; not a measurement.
{"formula": "WMoO6", "space_group": "P2_1/c", "property": "dielectric response", "method": {"name": "r²SCAN perturbation theory, at 0 K", "program": "dft", "known_error": "In our tests against measurements, in r²SCAN, electronic permittivities over 5, in transition metals' compounds, were typically 16% too high (12 crystals)."}, "notes": ["In our tests on crystals that have gaps under 1.5 eV and no Pb or Bi, the electronic permittivity was up to 40% off.", "The indices and the reflectance, at normal incidence, hold well below the gap and above the vibrations, and the polarisability is by Clausius and Mossotti's relation. A single permittivity is a mean over directions, and the single index and the reflectance follow from the mean electronic permittivity. The principal indices are listed lowest first, and the birefringence is their spread.", "Tensors have x along a and y in the plane of a and b, and a Born tensor is that of the atom at its site's listed position, with a row for each direction of the field. An element's sites are numbered in the structure's order.", "The listed frequencies are harmonic, at Γ and transverse, with each degenerate set given once, and a negative one is imaginary. Stability away from Γ wasn't calculated.", "The values leave out spin–orbit coupling."], "caution": "Some of these results are doubtful; see the notes after them.", "structure": {"cell": {"a": 5.208, "b": 5.319, "c": 9.074, "beta": 125.02}, "sites": [["W", "2a", 0, 0, 0], ["Mo", "2d", 0.5, 0, 0.5], ["O", "4e", 0.1781, 0.2167, 0.4626], ["O", "4e", 0.2476, 0.7171, 0.4626], ["O", "4e", 0.3247, 0.0095, 0.2503]], "relaxed_in": "r²SCAN", "starting_structure": "a calculated one from the Materials Project"}, "values": {"static_permittivity": null, "electronic_permittivity": 9.73, "ionic_permittivity": null, "refractive_index": 3.12, "principal_refractive_indices": [3.091, 3.114, 3.153], "birefringence": 0.062, "reflectance_below_the_gap": 0.265, "electronic_polarisability_Å3_per_formula_unit": 18.3, "static_permittivity_tensor": null, "electronic_permittivity_tensor": [[9.55, 0, 0.01], [0, 9.94, 0], [0.01, 0, 9.69]], "born_charges_e": [{"site": "W", "mean": 13.39, "tensor": [[13.15, 1.5, -2.34], [-1.57, 13.66, -0.03], [2.27, 0.32, 13.36]]}, {"site": "Mo", "mean": 12.95, "tensor": [[12.75, 1.41, 2.19], [-1.48, 13.2, 0.04], [-2.09, -0.3, 12.9]]}, {"site": "O1", "mean": -4.4, "tensor": [[-5.64, 4.02, 0.01], [4.01, -5.84, -0.01], [-0.09, 0.05, -1.72]]}, {"site": "O2", "mean": -4.4, "tensor": [[-5.58, -3.98, 0], [-4.04, -5.89, -0.05], [-0.02, -0.01, -1.72]]}, {"site": "O3", "mean": -4.37, "tensor": [[-1.73, -0.15, 0.07], [0.17, -1.7, 0], [0.02, 0.01, -9.69]]}], "infrared_active_frequencies_cm-1": [-355, -343, -342, -276, -264, -190, 88, 95, 208, 211, 227, 230, 244, 287, 310, 359, 373, 374, 410, 416, 432, 463, 498, 509, 538, 544, 548], "permittivity_that_each_adds": null, "other_optical_frequencies_cm-1": [108, 108, 144, 225, 328, 341, 350, 360, 431, 441, 443, 450, 465, 477, 550, 940, 991, 1030], "highest_polar_longitudinal_frequency_cm-1": 877}, "ground_state": {"method": "r²SCAN", "program": "dft", "energy_above_hull_meV_per_atom": 75, "magnetic_order": "none"}, "notes_on_the_results": {"notes": ["The least direct gap is only 0.96 eV in r²SCAN, whose gaps are usually too narrow, so the electronic permittivity and the figures that grow with it may be too large. In our tests r²SCAN's ε∞ was 7% above measurement in GaAs, but 29% in Cu₂O, whose band edge has d states.", "The static permittivity is too unsure to count as a result. A vibration at Γ is imaginary, at 355i cm⁻¹, so in r²SCAN the crystal would distort, unless zero-point motion or heat holds it. The ions' response holds only at a minimum. Moving the atoms along the vibration at 355i cm⁻¹ would lower the space group to P2_1. From the electrons and the real vibrations alone, the static permittivity would be 16.3 along b, and from 17.1 to 17.3 in the plane of a and c, with a mean of 16.9. That leaves out a polar vibration that came out imaginary or at zero, so a real crystal's value may be far higher for a field along that vibration's dipole.", "The lowest optical vibration's kinetic energy is 73% O, 14% Mo and 13% W, and the highest one's 100% O.", "By site, the lowest vibration's kinetic energy is 28% O1, 28% O2, 17% O3, 14% Mo and 13% W.", "The structure's symmetry forbids piezoelectricity.", "The remaining notes are on the crystal's structure and ground state.", "Another structure of this formula, one from our own calculations in space group Pmn2_1, lies 72 meV per atom below the crystal.", "At its size, the gap in r²SCAN is typically 20 to 40% too narrow, by our tests, and can be under half the real one."]}, "run_times": {"this_property": ["r²SCAN DFPT Γ-point phonons, permittivity and Born charges with their ground state (16 atoms, 120 k-points, further k-points of its own for the field's response): 1.9 min on 16 vCPUs (AMD EPYC)."]}}